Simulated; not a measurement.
{"title": "Ir dissolved in NbSi₂", "series": ["Guests in NbSi₂, between the sites", "Guests in NbSi₂, on the Nb site", "Guests in NbSi₂, on the Si site", "Ir in silicides, between the sites", "Ir in silicides, on a metal's site", "Ir in silicides, on a non-metal's site"], "method": "Plane-wave PAW DFT in our DFT code, in a neutral periodic cell of the ideal crystal, of fixed size, at 0 K, with no zero-point energy or spin–orbit coupling. The learned potential PET-OMat-S 1.0 proposed starting structures, and gives none of the values. r²SCAN relaxed them with quicker settings: a 2×2×2 k-mesh, a smearing of 0.2 eV, coarser grids, larger cores for a host's late metals, and plane waves that fade out around 390 eV. r²SCAN's energies are single points at those structures, on a 5×5×5 mesh (interpolated from a coarser one) with that cutoff at 570 eV and a search for lower electronic and magnetic states, and are extrapolated from a smearing of 0.1 eV to none. PBEsol, RPBE and optB86b-vdW gave single points on the coarse mesh, with spin only where r²SCAN has moments and with those structures stretched to each one's own lattice, and take r²SCAN's correction for the mesh.", "definitions": "A solution energy is that of putting one guest atom in the crystal, and is positive where that costs energy. The guest comes from face-centred cubic Ir. A removed host atom goes to a reservoir at either of two limits. Each is where the host meets that pure element (body-centred cubic Nb; diamond-cubic Si) or, if that comes first, where the other element's vacancies cost nothing. Each method has its own limits, which are named as in r²SCAN. These are outer bounds, which ignore antisites, the host's other compounds and any that the guest would form. A relaxation volume is by how much the defect would swell the crystal at a fixed shape (which the bulk modulus also assumes), from the cell's pressure. The strain energy is roughly what that swelling would take off the solution energy, and hasn't been taken off. A route's highest saddle includes the making of any vacancy, and so is its activation energy in equilibrium, along its easiest direction. Routes and sites that aren't listed aren't compared, and may be lower.", "known_errors": "These solution energies haven't been checked against measurements. Interstitials' barriers in compounds haven't been checked against measurements. In compounds, activation energies were on average 51% off the measured ones, and 9 of 10 were too high. That misses our mark for the values. In tests, a final mesh 1.6 times as dense moved 9 solution energies by 0.03 eV on average (0.9% of their size, and 0.06 eV at most). Cells of twice the size moved 15 solution energies by 0.05 eV on average (1.4% of their size, and 0.19 eV at most). VASP in our DFT code's place moved 9 solution energies by 0.01 eV on average (0.3% of their size, and 0.03 eV at most).", "doubts": ["Some of these results are doubtful; see the notes after them."], "host": {"name": "NbSi₂", "structure": "CrSi₂ type", "space_group": "P6_222 (180)", "r²SCAN lattice constants, Å": [4.795, 4.795, 6.582], "r²SCAN bulk modulus, GPa": 185, "supercell": "162 sites, at least 13.16 Å from their images", "formation energy, eV per atom": {"r²SCAN": -0.53, "PBEsol": -0.66, "RPBE": -0.53, "optB86b-vdW": -0.53}, "r²SCAN mean Bader charges, e": {"Nb": 0.9, "Si": -0.45}, "r²SCAN chemical potentials, in eV from the pure elements'": {"Nb-rich": {"Nb": 0.0, "Si": -0.8}, "Si-rich": {"Nb": -1.6, "Si": 0.0}}}, "sites": {"on the Nb site": {"solution energy, eV": {"against pure Nb": {"r²SCAN": 1.31, "PBEsol": 1.19, "RPBE": 1.18, "optB86b-vdW": 1.22}, "Nb-rich": {"r²SCAN": 1.31, "PBEsol": 1.19, "RPBE": 1.18, "optB86b-vdW": 1.22}, "Si-rich": {"r²SCAN": -0.3, "PBEsol": -0.79, "RPBE": -0.4, "optB86b-vdW": -0.38}}, "agreement": "r²SCAN, PBEsol, RPBE and optB86b-vdW put its value against pure Nb from 1.18 to 1.31 eV, a spread of 10% of r²SCAN's value.", "in r²SCAN": {"guest's nearest atoms' distances, Å": {"Si": [2.59, 2.59, 2.59, 2.6, 2.74, 2.74, 2.74, 2.75, 2.92, 2.92], "Nb": [3.25, 3.25, 3.25, 3.25]}, "guest's Bader charge, e": -1.17, "guest's Bader volume, Å³": 20.0, "guest's moment, μB": 0.0, "relaxation volume, Å³": -5.3, "those distances in the perfect crystal, Å": {"Si": [2.61, 2.61, 2.61, 2.61, 2.74, 2.74, 2.74, 2.74, 2.84, 2.84], "Nb": [3.25, 3.25, 3.25, 3.25]}, "guest's distance from the site, Å": 0.0, "largest move of a host atom, Å": 0.08, "strain energy of the fixed cell, eV": 0.01, "atoms around the guest (x y z from it, Å)": "Si -1.23 0.63 -2.20; Si 1.23 -0.63 -2.20; Si -1.23 -0.63 2.20; Si 1.23 0.63 2.20; Si -2.39 1.34 0.02; Si 2.39 -1.34 0.02; Si -2.40 -1.34 -0.02; Si 2.40 1.34 -0.02; Si 0.00 -2.92 0.00; Si 0.00 2.92 0.00; Nb -1.20 -2.08 -2.19; Nb 1.20 2.08 -2.19; Nb 1.20 -2.08 2.19; Nb -1.20 2.08 2.19"}}, "on the Si site": {"solution energy, eV": {"against pure Si": {"r²SCAN": 1.37, "PBEsol": 1.53, "RPBE": 1.24, "optB86b-vdW": 1.31}, "Nb-rich": {"r²SCAN": 0.57, "PBEsol": 0.55, "RPBE": 0.45, "optB86b-vdW": 0.51}, "Si-rich": {"r²SCAN": 1.37, "PBEsol": 1.53, "RPBE": 1.24, "optB86b-vdW": 1.31}}, "agreement": "r²SCAN, PBEsol, RPBE and optB86b-vdW put its value against pure Si from 1.24 to 1.53 eV, a spread of 21% of r²SCAN's value.", "in r²SCAN": {"guest's nearest atoms' distances, Å": {"Si": [2.51, 2.52, 2.57, 2.71, 2.72, 3.18, 3.18], "Nb": [2.69, 2.69, 2.78, 2.78, 2.87]}, "guest's Bader charge, e": -1.34, "guest's Bader volume, Å³": 18.8, "guest's moment, μB": 0.0, "relaxation volume, Å³": 4.6, "those distances in the perfect crystal, Å": {"Si": [2.56, 2.56, 2.63, 2.84, 2.84, 3.16, 3.16], "Nb": [2.61, 2.61, 2.74, 2.74, 2.84]}, "guest's distance from the site, Å": 0.02, "largest move of a host atom, Å": 0.12, "strain energy of the fixed cell, eV": 0.01, "atoms around the guest (x y z from it, Å)": "Si -1.13 0.63 2.15; Si -0.01 -1.30 -2.15; Si -2.23 -1.29 0.00; Nb 0.04 1.43 -2.27; Nb 1.26 -0.68 2.27; Si 0.11 2.71 0.03; Si 2.40 -1.27 -0.03; Nb -2.39 1.41 -0.01; Nb 0.03 -2.78 0.01; Nb 2.48 1.43 0.00; Si -2.30 -0.02 -2.20; Si -1.16 -1.98 2.20; Si 2.48 0.01 -2.20; Si 1.25 2.15 2.20"}}, "added, as an interstitial": {"solution energy, eV": {"r²SCAN": 2.15, "PBEsol": 2.42, "RPBE": 2.14, "optB86b-vdW": 2.2}, "agreement": "r²SCAN, PBEsol, RPBE and optB86b-vdW put it from 2.14 to 2.42 eV, a spread of 13% of r²SCAN's value.", "in r²SCAN": {"form": "The guest lies off the sites, 1.79 Å from the nearest.", "guest's nearest atoms' distances, Å": {"Si": [2.23, 2.23, 2.23, 2.23], "Nb": [2.75, 2.75, 2.75, 2.75]}, "guest's Bader charge, e": -3.12, "guest's Bader volume, Å³": 22.5, "guest's moment, μB": 0.0, "relaxation volume, Å³": 22.6, "atoms around the guest (x y z from it, Å)": "Si 1.57 0.83 -1.35; Si -1.57 -0.83 -1.35; Si -1.57 0.82 1.35; Si 1.57 -0.83 1.35; Nb -1.29 2.17 -1.10; Nb 1.29 -2.17 -1.10; Nb 1.28 2.17 1.10; Nb -1.28 -2.17 1.10; Nb 0.00 0.00 -3.24; Nb 0.00 0.00 3.25", "strain energy of the fixed cell, eV": 0.13}}}, "compared": {"Nb-rich": {"lowest of these sites": {"r²SCAN": "Si site", "PBEsol": "Si site", "RPBE": "Si site", "optB86b-vdW": "Si site"}, "each route's highest saddle over the guest on its lowest site, eV": {"as an interstitial": {"r²SCAN": 3.51, "PBEsol": 3.66, "RPBE": 3.49, "optB86b-vdW": 3.51}, "by Nb vacancies": {"r²SCAN": 9.27, "PBEsol": 9.13, "RPBE": 8.67, "optB86b-vdW": 8.8}, "by Si vacancies": {"r²SCAN": 2.02, "PBEsol": 2.22, "RPBE": 1.88, "optB86b-vdW": 2.01}}, "lowest of these routes": {"r²SCAN": "by Si vacancies", "PBEsol": "by Si vacancies", "RPBE": "by Si vacancies", "optB86b-vdW": "by Si vacancies"}}, "Si-rich": {"lowest of these sites": {"r²SCAN": "Nb site", "PBEsol": "Nb site", "RPBE": "Nb site", "optB86b-vdW": "Nb site"}, "each route's highest saddle over the guest on its lowest site, eV": {"as an interstitial": {"r²SCAN": 4.38, "PBEsol": 5.0, "RPBE": 4.34, "optB86b-vdW": 4.39}, "by Nb vacancies": {"r²SCAN": 6.92, "PBEsol": 6.51, "RPBE": 6.36, "optB86b-vdW": 6.49}, "by Si vacancies": {"r²SCAN": 4.49, "PBEsol": 5.53, "RPBE": 4.32, "optB86b-vdW": 4.49}}, "lowest of these routes": {"r²SCAN": "as an interstitial", "PBEsol": "as an interstitial", "RPBE": "by Si vacancies", "optB86b-vdW": "as an interstitial"}}}, "notes_on_the_results": {"doubts": ["The route by Nb vacancies has doubts, which its own record lists."]}, "run_times": ["r²SCAN relaxation of the perfect supercell, in our DFT code (162 atoms): 75 s on 16 vCPUs (AMD EPYC).", "r²SCAN single points at the full cutoff, on the fine mesh with a search for lower electronic states, and on the coarse mesh, in our DFT code, 6 runs (162 to 163 atoms): 45 to 48 s each on one H100.", "single points in PBEsol, RPBE, optB86b-vdW, in our DFT code, 4 runs (162 to 163 atoms): 13 to 25 s each on one H100.", "relaxations of a reference crystal or molecule in each functional, in our DFT code, 8 runs (1 to 9 atoms): 7 to 84 s each on 8 vCPUs (AMD EPYC, AMD EPYC 9755, Intel Xeon Platinum 8375C).", "a search for single sites' forms with the learned potential PET-OMat-S 1.0, which only proposes structures, 2 runs (162 atoms): 62 to 78 s each on 4 vCPUs (AMD EPYC).", "r²SCAN relaxations of one site, in our DFT code, 2 runs (162 atoms): 345 to 495 s each on 8 vCPUs (AMD EPYC 9755).", "a search for forms and paths with the learned potential PET-OMat-S 1.0, which only proposes structures (163 atoms): 844 s on 8 vCPUs (AMD EPYC).", "a stretch of the search for the lowest path, which is many r²SCAN relaxations and elastic bands, in our DFT code (163 atoms): 182 s on one H100."]}